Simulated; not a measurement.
{"formula": "AgZnGaSe3", "space_group": "Cm", "property": "surface energy and band edges", "of": {"face": "(1 0 0)", "terminations": ["AgSe, with Ga at 2.00 Å beneath it as cut", "Zn, with Se at 0.13 Å beneath it as cut"]}, "method": {"name": "r²SCAN+rVV10 on a slab", "program": "dft"}, "notes": ["The cut breaks 4.3 Ag–Se (2.62 Å) and 4.3 Zn–Se (2.41 Å) bonds per nm², for the two new faces together.", "The slab's two sides differ, so its energy and stress are their means, and any pair of numbers is in the order of the terminations.", "The slab is bare and stoichiometric. A learned potential (PET-OMat) chose its cut.", "The remaining notes are on the crystal's structure and ground state.", "r²SCAN+rVV10 puts Cu's and Ag's filled d levels too high, so such a compound's gap is typically 0.6 to 1.1 eV too narrow, and can close."], "caution": "Some of these results are doubtful; see the notes after them.", "values": {"mean_surface_energy_J_per_m2": null, "ionisation_energy_eV": null, "electron_affinity_eV": null}, "structure": {"cell": {"a": 13.524, "b": 3.984, "c": 5.9, "beta": 116.03}, "sites": [["Ag", "2a", 0, 0, 0], ["Zn", "2a", 0.3318, 0, 0.345], ["Ga", "2a", 0.6635, 0, 0.6589], ["Se", "2a", 0.1752, 0, 0.9169], ["Se", "2a", 0.4972, 0, 0.2873], ["Se", "2a", 0.8212, 0, 0.5713]], "relaxed_in": "r²SCAN+rVV10", "starting_structure": "a calculated one, made by putting other elements into a structure from the Materials Project or the Crystallography Open Database and relaxing it with the learned potential PET-OMat", "slab": {"atoms": 24, "thickness_A": 24.3, "surface_cell": {"a": 3.98, "b": 5.9, "gamma": 90.0}}}, "ground_state": {"method": "r²SCAN+rVV10", "program": "dft", "energy_above_hull_meV_per_atom": 21, "magnetic_order": "none"}, "notes_on_the_results": {"notes": ["As cut, the slab seems to have an electric field inside, from a polar cut or from charge that passes between its sides, and it wasn't relaxed. Another termination of this face needn't have one. Such a field tilts a slab's levels, and makes its energy depend on its thickness. So its figures are unreliable, and none is given as a value."], "on_the_method": {"known_error": "None applies, since it gives no value."}}, "run_times": {"this_property": ["The learned potential PET-OMat, first guess at the structure, which DFT may not use (6 atoms): 7 s on 4 vCPUs (AMD EPYC).", "The learned potential PET-OMat, screening and relaxations of candidate slabs, 5 runs (at most 128 atoms): from 35 s (1 face) to 3.1 min (14 faces) on 16 vCPUs, summing to 6.0 min.", "r²SCAN+rVV10 relaxation in a fixed cell (36 atoms, 8 k-points, cell with vacuum, 5 steps): 5 s on one H100 GPU.", "r²SCAN+rVV10 relaxation in a fixed cell (54 atoms, 8 k-points, cell with vacuum, 5 steps): 89 s on 16 vCPUs (AMD EPYC).", "r²SCAN+rVV10 single point, 7 runs: from 16 s (6 atoms, 204 k-points) to 3.7 min (36 atoms, 15 k-points, cell with vacuum) on 4 vCPUs, summing to 7.9 min.", "r²SCAN+rVV10 single point, 21 runs: from 21 s (12 atoms, 112 k-points) to 7.0 min (72 atoms, 50 k-points, cell with vacuum) on 16 vCPUs (AMD EPYC), summing to 37 min.", "r²SCAN+rVV10 single point with band energies (54 atoms, 15 k-points, bands at 22 k-points, cell with vacuum): 2.8 min on 16 vCPUs (AMD EPYC).", "r²SCAN+rVV10 single point with band energies, 2 runs (6 atoms, 135 k-points, bands at 1 k-point): 17 s each on 4 vCPUs (AMD EPYC).", "HSE06 single point with band energies (6 atoms, 135 k-points, bands at 1 k-point): 52 s on 16 vCPUs (Intel Xeon).", "HSE06 single point (36 atoms, 6 k-points, cell with vacuum): 21 min on 16 vCPUs (AMD EPYC).", "Together these used 19 vCPU-hours and 5 s of an H100.", "These runs were for 8 cuts of its faces together."]}}